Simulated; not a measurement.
{"formula": "Na2SrMnCl6", "space_group": "R3", "property": "magnetocrystalline anisotropy and orbital moments", "method": {"name": "r²SCAN with spin–orbit coupling, in the projected form, by second variation", "program": "dft", "known_error": "On insulators with first-row d³ or high-spin d⁵ ions in our tests, it missed the measured anisotropy by up to 0.35 meV per magnetic atom. On eight of those in the DFT code, second variation missed by up to 0.13 meV, which was half of that crystal's measured value, and gave the wrong sign for one with a tiny anisotropy. r²SCAN has no unique form for spins that can tilt. On 60 random magnets with small cells, in the DFT code but with older PAW data and coarser k-meshes, the spin–orbit part in its multicollinear form, which we trust less, differed from the projected form's by a median of 21%, and had the other sign for 6. In the projected form, second variation came within 10% of self-consistent runs for 56 of the 58 of those that had both."}, "notes": ["These values belong to the calculated collinear order, which may well not be the real one, and another order would have others.", "The anisotropy is for 0 K, and includes the dipolar energy. We haven't tested the orbital moments against measurements.", "The remaining notes are on the crystal's structure and ground state.", "In our tests on five chlorides and bromides, the gap in r²SCAN with a U was up to 1.5 eV too narrow.", "r²SCAN+U+rVV10 can choose the wrong magnetic order, or give one to a crystal that really has none."], "caution": "Some of these results are doubtful; see the notes after them.", "values": {"anisotropy_constant_MJ_per_m3": -0.0028, "anisotropy_energy_meV_per_magnetic_atom": -0.0044, "easy_plane_at_right_angles_to": "c", "direction_is_clear_of_the_known_error": false, "spin_magnetisation_T": 0.23, "orbital_moments_μB": {"spins along c": {"Mn": 0.004}, "spins along a": {"Mn": 0.004}}}, "structure": {"cell": {"a": 6.886, "c": 18.507}, "sites": [["Na", "3a", 0, 0, 0], ["Na", "3a", 0, 0, 0.4933], ["Sr", "3a", 0, 0, 0.1989], ["Mn", "3a", 0, 0, 0.6928], ["Cl", "9b", 0.0047, 0.3638, 0.4298], ["Cl", "9b", 0.0401, 0.6588, 0.2704]], "relaxed_in": "r²SCAN+U+rVV10 (U = 1.7 eV on Mn)", "starting_structure": "a calculated one from the Alexandria database"}, "ground_state": {"method": "r²SCAN+U+rVV10", "program": "dft", "energy_above_hull_meV_per_atom": 46, "magnetic_order": "ferromagnetic", "kind_of_order_is_decided_in_this_method": false}, "notes_on_the_results": {"notes": ["Spin–orbit coupling is added to the collinear state by second variation. In r²SCAN the spin moments within atomic spheres are Mn 4.48 μB. This calculation leaves out the U, so its moments and gap differ from the ground state's. Without spin–orbit coupling, and on a rough k-mesh, the gap is about 4.0 eV.", "The spins come out lying in the plane at right angles to c. Along c they cost 0.0044 meV per magnetic atom more, so K = −0.0028 MJ/m³. K is less than semilocal functionals usually miss by in an insulator, so which direction is easier isn't settled.", "In meV per magnetic atom, the energy along a less that along c is made of −0.0025 from spin–orbit coupling in second variation and −0.0018 from the dipolar fields between the atoms (without a sample's shape). Half the change in each element's spin–orbit energy is Na +0.0000, Sr −0.0010, Mn −0.0011, Cl −0.0004. That splits what two elements cause together equally between them, and would add up to the first part if second order were exact.", "Orbital moments are means over a site's atoms, projected on orthogonalised (Löwdin) atomic orbitals, in second variation, and positive where parallel to the atom's spin.", "The anisotropy field 2|K|/M would be 0.0302 T, but no field, magnetic hardness or energy product is given as a value, since K's sign isn't settled.", "The dipolar part is summed over the spin density of the run without spin–orbit coupling. It leaves out each atom's field on itself, taking an atom to be all the points that lie nearest to it. With touching spheres as the atoms, it would be −0.0017 meV per magnetic atom, in place of −0.0018.", "In its projected form, r²SCAN sees the spin density only along the direction that is being tested, so a tilt of the spins away from that direction has no exchange field.", "The finest k-mesh has 400 points, with a smearing of 0.05 eV. The directions are compared by their free energies at that smearing. The PAW data and the cutoff, of 528 eV, are the defaults of the DFT code.", "The remaining notes are on the crystal's structure and ground state.", "The magnetic order is undecided, since the lowest states are too close to rank with confidence.", "The gap depends on the order: in r²SCAN+U+rVV10 and on the same k-points, another state, with opposed spins and no net moment, has a gap that is 0.12 eV wider."]}, "run_times": {"this_property": ["r²SCAN single point (10 atoms, 50 k-points, spin-polarised): 17 s on 4 vCPUs (Intel Xeon).", "NumPy and SciPy, dipolar sum over the spin density: 10 s on 4 vCPUs (Intel Xeon).", "r²SCAN single point with force-theorem magnetic anisotropy, continued from the converged state, 2 runs (10 atoms, 50 k-points, spin-polarised): 38 s and 2.0 min (400-point k-mesh for the non-self-consistent bands) on 4 vCPUs (Intel Xeon).", "Together these used 12 vCPU-minutes."]}}